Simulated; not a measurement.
{"formula": "V6Si5", "space_group": "Ibam", "property": "optical response and colour of a metal", "method": {"name": "r²SCAN", "program": "dft", "known_error": "In our tests on 21 metals, its reflectance near 633 nm missed the measured one by 4 percentage points in the median, but by 19 to 28 in copper, TiN and AuAl₂, and in an earlier test by 38 in VN."}, "notes": ["The spectrum is that of independent particles, without local fields or spin–orbit coupling. The free electrons' damping isn't calculated, but taken as 0.1 eV. The transitions between bands are smeared by 0.1 eV, and their lifetimes, which would smooth peaks and dips, are left out.", "A reflectance is a flat surface's at normal incidence, and the colour is that of its mirror reflection in daylight. They and ε are means over polarisations. The film is free-standing and has that mean ε, and the sunlight is AM1.5G. The sphere is far smaller than the wavelength, and a value for a range is a mean over photon energy.", "These are the figures of the magnetic order that is given, and can change much with that order. The plasma energy and colour can be far off if the moments are false.", "The lowest plasmon is taken as the first energy at which ε₁ rises through zero with an ε₂ under 2, or under 5 if that zero is sharp. The strongest peak of energy loss can lie far higher. Over 8 eV ε₁ often grazes zero, so the plasmon can be many eV wide, and another zero could have counted. Its energy hasn't been tested against measurement.", "The remaining notes are on the crystal's structure and ground state.", "r²SCAN can give a metal moments that are too large, or that the real one lacks, and can choose the wrong order."], "structure": {"cell": {"a": 7.461, "b": 15.864, "c": 4.806}, "sites": [["V", "8g", 0, 0.3107, 0.25], ["V", "8j", 0.1161, 0.1429, 0], ["V", "8j", 0.2466, 0.4349, 0], ["Si", "4a", 0, 0, 0.25], ["Si", "8j", 0.0898, 0.5635, 0], ["Si", "8j", 0.2013, 0.7862, 0]], "relaxed_in": "r²SCAN", "starting_structure": "a measured one from the Crystallography Open Database"}, "values": {"unscreened_plasma_energy_of_free_electrons_eV": 2.19, "least_unscreened_plasma_energy_over_polarisations_eV": 1.73, "polarisation_of_plasmon_and_onset": "along a", "lowest_plasmon_eV": 21.03, "interband_onset_eV": null, "reflectance_percent": {"450 nm": 49, "550 nm": 52, "633 nm": 53, "650 nm": 53}, "permittivity_at_633_nm": {"ε1": 3.1, "ε2": 22}, "interband_ε2": {"0.5 eV": 62, "0.75 eV": 45, "1 eV": 38, "1.25 eV": 30, "1.5 eV": 25, "2 eV": 21, "3 eV": 13, "5 eV": 9.1}, "colour_CIELAB": {"L*": 77, "a*": -1, "b*": 3, "C*": 3}, "sunlight_absorbed_by_an_opaque_piece_percent": 45, "daylight_through_a_10_nm_film_percent": 22, "width_of_hyperbolic_range_eV": 0.0, "absorption_of_a_small_sphere_in_water_um2_per_um3": {"400 to 700 nm": 14, "700 to 1350 nm": 4.8}, "mean_interband_ε2_from_800_to_2500_nm": 38}, "ground_state": {"method": "r²SCAN", "program": "dft", "energy_above_hull_meV_per_atom": 6, "magnetic_order": "ferrimagnetic"}, "notes_on_the_results": {"notes": ["The free electrons' plasma energy is 2.19 eV (2.4 along a, 1.7 along b and 2.4 along c). The plasmon is given for light polarised along a, where the crystal conducts best. That polarisation's ε₁ first rises through zero at 0.76 eV, but with an ε₂ of 40 that is too damped to count as a plasmon. The lowest zero that is sharp, or has little loss, is the plasmon at 21.03 eV.", "Up to 8 eV, the mean ε₂ of the transitions between bands has a local peak of 14 at 7.0 eV. For light polarised along a, the ε₂ of the transitions between bands is already over 1 at 0.3 eV, the lowest energy that is looked at, so no onset is given. A clear window, in which it stays under 1 just above the plasmon, is looked for only where the plasmon lies under 5 eV.", "At 633 nm, depending on the polarisation, it reflects 54% along a, 51% along b and 53% along c, a contrast of 3 points.", "The absorption of a small sphere of it in water has no strong, clear peak between 0.5 and 5 eV, but rises to 38 μm² per μm³ by 5 eV. The sphere's plasmon needs ε₁ near −3.5 and a small ε₂.", "From 2.43 eV to 3.24 eV, ε₁ is negative for one polarisation and positive for another, and that is the widest of several such stretches. But to count as hyperbolic it has to be larger in size than ε₂ in both, and no such range is 0.05 eV wide. Within that stretch it comes nearest at 2.83 eV, where ε is 0.98 + 14i along a, 1.8 + 13i along b and −1.9 + 15i along c."]}, "run_times": {"this_property": ["r²SCAN single point with independent-particle optics (22 atoms, 320 k-points, 150 empty bands, spin-polarised): 2.6 h on 16 vCPUs (AMD EPYC)."]}}